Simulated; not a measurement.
{"formula": "Rb2ScPu3O12", "space_group": "C2/m", "property": "Bader charges", "method": {"name": "r²SCAN+U (U = 1 eV on Pu), with Bader's analysis of the density", "program": "our DFT code", "known_error": "In our tests on over 100 crystals, our DFT code's and VASP's mean charges of an element differed by 0.01 e in the median, and by about 0.3 e at most, in perchlorates, where our DFT code's match a calculation with all the electrons."}, "notes": ["Sites are numbered by element in the order of the structure's list, and are given only where an element's atoms differ by 0.05 e or more.", "A Bader charge is not an oxidation state: in a salt it's usually smaller, and in an alloy it also counts how the atoms share the space.", "Our own script averages the atoms' charges, and gives any maximum of the density on a bond between two like atoms of a non-metal or metalloid to those atoms.", "The values leave out spin–orbit coupling.", "The remaining notes are on the crystal's structure and ground state.", "With spin–orbit coupling a gap in r²SCAN+U is usually too narrow, so it needn't be nearer the real one than the gap without.", "r²SCAN+U can choose the wrong magnetic order, or give one to a crystal that really has none.", "With a U, an order of the f orbitals can distort a crystal far more than it really does."], "caution": "The crystal's structure or ground state is in some doubt; see the notes after the results.", "structure": {"cell": {"a": 12.807, "b": 7.928, "c": 7.425, "beta": 121.74}, "sites": [["Rb", "4i", 0.3796, 0, 0.6653], ["Sc", "2a", 0, 0, 0], ["Pu", "2c", 0, 0, 0.5], ["Pu", "4e", 0.25, 0.25, 0], ["O", "4i", 0.0683, 0, 0.3302], ["O", "4i", 0.3156, 0, 0.0443], ["O", "8j", 0.124, 0.1906, 0.0572], ["O", "8j", 0.138, 0.2067, 0.6989]], "relaxed_in": "r²SCAN+U (U = 1 eV on Pu)", "starting_structure": "a calculated one from the Alexandria database"}, "values": {"mean_charges_e": {"Rb": 0.93, "Sc": 2.15, "Pu": 2.74, "O": -1.02}, "charges_of_unlike_sites_e": {"Pu1": 2.61, "Pu2": 2.8}, "mean_basin_volumes_Å3": {"Rb": 31.6, "Sc": 8.4, "Pu": 13.8, "O": 16.8}}, "ground_state": {"method": "r²SCAN+U", "program": "our DFT code", "energy_above_hull_meV_per_atom": 101, "magnetic_order": "antiferromagnetic"}, "notes_on_the_results": {"notes": ["The remaining notes are on the crystal's structure and ground state.", "The crystal's relaxation began in space group R-3m with 18 atoms in the primitive cell, and didn't keep that symmetry.", "The ground state's moments on plutonium are the spins alone, without the orbital moments that spin–orbit coupling brings. The real moments on plutonium, and their order, may be quite different, or they may vanish.", "The ground state's band edges weren't searched for again with spin–orbit coupling, so its gap with that may be too wide."]}, "run_times": {"this_property": ["Our DFT code, r²SCAN+U single point with Bader charges (36 atoms, 72 k-points, spin-polarised): 87 s on 16 vCPUs (AMD EPYC)."]}}